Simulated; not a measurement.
{"material": "amorphous Si₀.₉Zr₀.₁O₁.₂₂N₀.₅₂ on 4H-SiC", "family": "amorphous insulators on GaN and silicon carbide", "design": {"channel": "4H-SiC", "host": "Si", "guest": "Zr", "share": 0.1, "nitrogen": 0.3}, "what": "one cell of amorphous Si₀.₉Zr₀.₁O₁.₂₂N₀.₅₂", "formula": "Zr4N22O51Si38", "method": "Quenched from the melt with the learned potential PET-MAD, which also gave the vibrations, and relaxed with its cell in r²SCAN (our DFT code). The gap with vibrations is from one snapshot, so its difference from the gap at rest is noisy. A gap is at Γ. It passes over one filled level for every 20 anions, and up to as many empty ones that are spread over fewer than ten atoms. The optical permittivity is from r²SCAN in VASP.", "check_against_measurements": {"summary": "Barriers for holes were compared with 18 photoemission values from three groups, mostly of simple oxides on GaN. A change of insulator within one group's values was 0.63 eV off, against 1.03 eV for predicting no change, but among the metal oxides alone it was hardly better than predicting no change. Barriers for electrons failed the same check (1.6 eV off, no better than no change), and oxynitrides, the interface's own dipole and the other properties are unchecked.", "properties": {"barrier for holes": {"bar": "missed, with an error in a change of 0.63 eV, where 0.5 was allowed and predicting no change gives 1.03", "least_change_taken_as_resolved": "0.65 eV"}}, "failed": {"barrier for electrons": "an error in a change of 1.63 eV, against a bar of 0.50 and 1.60 for predicting no change"}}, "known_limit": "Against 12 measured cases on GaN and SiC, ten of this method's conduction edges were within about 0.8 eV, as often high as low. MgO's was about 3 eV too low, and that of an oxide of Al and Ti 1.5 eV too high. So a change in the barrier for electrons between insulators was no better than predicting none.", "caveats": ["By our own rule, a cell is partly crystallised if its cations' strongest Bragg peak is over half a perfect crystal's. Glassy ones have 0.15 to 0.4 of it, and some lie between.", "The hybrid's gaps of these glasses can miss those of real films by about 2 eV either way. Silica's is 9.9 eV against a measured 8.9 (Afanas'ev and Stesmans, 2000), and MgO's barriers on GaN are 2.3 eV for holes and 0.1 for electrons, against a measured 1.2 and 2.8 (Supardan and colleagues, 2019)."], "quench_ps": 14.1, "partly_crystallised": false, "density_g_cm3": 2.698, "optical_permittivity_zz": 2.765, "gap_ev": {"r2scan": 4.196, "hse06": 5.177, "dielectric_dependent_pbe0": 6.945, "dielectric_dependent_pbe0_with_vibrations": 6.693}, "cations": {"Si": {"anions_around": 4.0, "median_bond_angstrom": 1.645}, "Zr": {"anions_around": 5.5, "median_bond_angstrom": 2.131}}, "largest_force_left_ev_angstrom": 0.015, "structure_from_learned_potential": {"lattice_angstrom": [[11.673, 0.0, 0.0], [0.0, 11.673, 0.0], [0.0, 0.0, 11.673]], "sites_fractional": [["Si", 0.8371, 0.2845, 0.4732], ["O", 0.181, 0.9492, 0.9304], ["O", 0.8628, 0.7507, 0.2436], ["O", 0.4907, 0.3231, 0.4584], ["N", 0.4938, 0.7297, 0.7417], ["O", 0.9442, 0.1134, 0.8068], ["Si", 0.1644, 0.8156, 0.9011], ["Si", 0.5952, 0.4182, 0.4454], ["N", 0.2913, 0.3234, 0.7033], ["Si", 0.6814, 0.1126, 0.3997], ["N", 0.2104, 0.4158, 0.8906], ["O", 0.8025, 0.1487, 0.4594], ["Si", 0.5037, 0.3374, 0.0533], ["Zr", 0.733, 0.0847, 0.129], ["O", 0.0387, 0.8783, 0.318], ["O", 0.0725, 0.3769, 0.6991], ["O", 0.204, 0.7496, 0.0111], ["Si", 0.2989, 0.9611, 0.2708], ["O", 0.5093, 0.087, 0.8165], ["O", 0.2248, 0.9575, 0.5344], ["Si", 0.2092, 0.6903, 0.6821], ["Si", 0.1981, 0.0786, 0.9731], ["N", 0.9433, 0.074, 0.225], ["O", 0.1856, 0.0411, 0.2862], ["Si", 0.9369, 0.3748, 0.713], ["Si", 0.2855, 0.5018, 0.9849], ["O", 0.7934, 0.4172, 0.2186], ["N", 0.6465, 0.9048, 0.8604], ["O", 0.7521, 0.6993, 0.4861], ["N", 0.5795, 0.0694, 0.0337], ["O", 0.4314, 0.905, 0.6127], ["N", 0.5433, 0.2784, 0.6864], ["O", 0.4788, 0.2356, 0.1445], ["O", 0.2097, 0.5544, 0.7027], ["Si", 0.6733, 0.4808, 0.2017], ["Si", 0.1921, 0.4252, 0.7487], ["O", 0.5083, 0.7201, 0.4957], ["N", 0.2079, 0.5478, 0.0957], ["O", 0.9244, 0.3287, 0.3749], ["Si", 0.071, 0.5686, 0.1343], ["Si", 0.0432, 0.0175, 0.311], ["O", 0.7351, 0.9171, 0.1466], ["Si", 0.8519, 0.1928, 0.8772], ["N", 0.1294, 0.1479, 0.6295], ["N", 0.0539, 0.9589, 0.6881], ["N", 0.6068, 0.5122, 0.3319], ["Si", 0.3587, 0.9905, 0.529], ["Si", 0.1041, 0.0181, 0.5613], ["O", 0.8837, 0.8038, 0.653], ["O", 0.6089, 0.4061, 0.105], ["Si", 0.4481, 0.1088, 0.0935], ["Si", 0.5451, 0.9858, 0.9173], ["Si", 0.5727, 0.425, 0.6898], ["Si", 0.9513, 0.7368, 0.9802], ["O", 0.1703, 0.1424, 0.8458], ["Si", 0.7773, 0.5349, 0.7782], ["N", 0.3915, 0.9564, 0.394], ["O", 0.9903, 0.6083, 0.0234], ["Si", 0.0048, 0.7858, 0.2232], ["Si", 0.4359, 0.7635, 0.6079], ["Si", 0.0698, 0.0909, 0.7564], ["O", 0.3105, 0.7107, 0.5899], ["Si", 0.0067, 0.8205, 0.7135], ["O", 0.6651, 0.8398, 0.6354], ["O", 0.895, 0.319, 0.8336], ["O", 0.2381, 0.7743, 0.79], ["O", 0.7152, 0.3509, 0.4591], ["N", 0.3697, 0.1384, 0.5692], ["O", 0.9025, 0.5102, 0.7267], ["N", 0.8009, 0.7429, 0.9995], ["N", 0.856, 0.1564, 0.0182], ["O", 0.5724, 0.4885, 0.5652], ["N", 0.4321, 0.0064, 0.1997], ["N", 0.3846, 0.3999, 0.0139], ["O", 0.0861, 0.7333, 0.6371], ["O", 0.7338, 0.6536, 0.7184], ["Si", 0.974, 0.157, 0.1126], ["N", 0.3288, 0.1303, 0.0065], ["O", 0.7619, 0.5396, 0.9153], ["Si", 0.7038, 0.6359, 0.9977], ["Zr", 0.4397, 0.8207, 0.1117], ["O", 0.0956, 0.1244, 0.0522], ["O", 0.6826, 0.168, 0.2724], ["O", 0.5744, 0.6558, 0.9424], ["Zr", 0.3297, 0.2816, 0.8906], ["O", 0.5449, 0.8141, 0.27], ["O", 0.7021, 0.4271, 0.7365], ["O", 0.5326, 0.2827, 0.9188], ["O", 0.0297, 0.0449, 0.4498], ["O", 0.98, 0.291, 0.1526], ["N", 0.9718, 0.8394, 0.0871], ["O", 0.8861, 0.3106, 0.6004], ["O", 0.5869, 0.1337, 0.5005], ["Si", 0.5857, 0.2036, 0.8116], ["Si", 0.9249, 0.3782, 0.2433], ["O", 0.3553, 0.6037, 0.9082], ["N", 0.285, 0.8396, 0.1967], ["Zr", 0.6195, 0.6882, 0.3792], ["N", 0.1064, 0.6857, 0.216], ["Si", 0.2586, 0.2075, 0.6324], ["O", 0.4385, 0.904, 0.96], ["Si", 0.6043, 0.8249, 0.7589], ["Si", 0.5133, 0.9469, 0.315], ["Si", 0.7662, 0.7457, 0.6152], ["Si", 0.2383, 0.6991, 0.1418], ["N", 0.021, 0.7859, 0.8581], ["O", 0.0022, 0.4895, 0.2248], ["O", 0.6375, 0.9808, 0.3682], ["O", 0.3816, 0.6671, 0.133], ["Si", 0.4966, 0.2209, 0.5559], ["O", 0.4979, 0.5, 0.7788], ["O", 0.683, 0.6055, 0.1354], ["Si", 0.4759, 0.6219, 0.8451], ["Si", 0.8282, 0.8204, 0.1231], ["O", 0.7209, 0.1808, 0.8261]]}, "structure_after_r2scan": {"lattice_angstrom": [[11.59, -0.044, -0.229], [-0.044, 11.931, 0.28], [-0.229, 0.28, 11.39]], "sites_fractional": [["Si", 0.8356, 0.2802, 0.4775], ["O", 0.1813, 0.9512, 0.9306], ["O", 0.8751, 0.7361, 0.2486], ["O", 0.4858, 0.328, 0.4472], ["N", 0.4833, 0.7288, 0.7352], ["O", 0.9363, 0.1195, 0.7969], ["Si", 0.1681, 0.8198, 0.9011], ["Si", 0.5961, 0.4158, 0.4362], ["N", 0.2868, 0.3281, 0.6992], ["Si", 0.683, 0.1108, 0.407], ["N", 0.2104, 0.4184, 0.8879], ["O", 0.8028, 0.1463, 0.4753], ["Si", 0.5092, 0.3348, 0.0557], ["Zr", 0.7434, 0.0699, 0.1349], ["O", 0.049, 0.8647, 0.3249], ["O", 0.0703, 0.3822, 0.6905], ["O", 0.2166, 0.7524, 0.0139], ["Si", 0.3009, 0.9552, 0.2756], ["O", 0.4951, 0.1027, 0.8161], ["O", 0.2312, 0.9629, 0.5516], ["Si", 0.1965, 0.699, 0.6786], ["Si", 0.1975, 0.0769, 0.9747], ["N", 0.9417, 0.0578, 0.221], ["O", 0.1868, 0.0318, 0.2867], ["Si", 0.9361, 0.3785, 0.7151], ["Si", 0.2896, 0.4989, 0.9856], ["O", 0.8027, 0.4178, 0.2165], ["N", 0.6237, 0.9175, 0.8403], ["O", 0.7411, 0.7051, 0.4862], ["N", 0.5811, 0.0627, 0.0354], ["O", 0.4415, 0.9035, 0.6258], ["N", 0.5416, 0.2875, 0.6793], ["O", 0.4922, 0.2281, 0.1463], ["O", 0.2025, 0.5634, 0.6962], ["Si", 0.6818, 0.4821, 0.1977], ["Si", 0.1908, 0.4321, 0.7416], ["O", 0.4885, 0.7148, 0.4899], ["N", 0.2183, 0.5489, 0.0971], ["O", 0.928, 0.3193, 0.3808], ["Si", 0.0819, 0.5632, 0.1388], ["Si", 0.0457, 0.0009, 0.3102], ["O", 0.7417, 0.9035, 0.1501], ["Si", 0.85, 0.1939, 0.8735], ["N", 0.1279, 0.1505, 0.623], ["N", 0.0497, 0.9654, 0.6913], ["N", 0.6105, 0.5108, 0.3226], ["Si", 0.364, 0.9978, 0.5384], ["Si", 0.1072, 0.0196, 0.5645], ["O", 0.8701, 0.8178, 0.6559], ["O", 0.6138, 0.4087, 0.1012], ["Si", 0.4542, 0.1065, 0.0961], ["Si", 0.535, 0.9927, 0.9126], ["Si", 0.5702, 0.4307, 0.6844], ["Si", 0.9561, 0.7382, 0.9826], ["O", 0.1642, 0.1453, 0.8453], ["Si", 0.7796, 0.5365, 0.7788], ["N", 0.394, 0.9517, 0.4065], ["O", 0.9963, 0.6105, 0.027], ["Si", 0.016, 0.7731, 0.2305], ["Si", 0.421, 0.7586, 0.5998], ["Si", 0.0625, 0.0962, 0.7522], ["O", 0.2886, 0.7282, 0.5776], ["Si", 0.9981, 0.8298, 0.7136], ["O", 0.6511, 0.8417, 0.6234], ["O", 0.9003, 0.3195, 0.84], ["O", 0.2353, 0.7777, 0.7876], ["O", 0.7124, 0.3426, 0.4513], ["N", 0.3693, 0.144, 0.5701], ["O", 0.9009, 0.5095, 0.7232], ["N", 0.8058, 0.7457, 0.9949], ["N", 0.8561, 0.1501, 0.016], ["O", 0.5785, 0.4902, 0.5522], ["N", 0.4335, 0.0048, 0.2067], ["N", 0.384, 0.3927, 0.0198], ["O", 0.0711, 0.745, 0.6348], ["O", 0.7329, 0.6525, 0.7163], ["Si", 0.9756, 0.1504, 0.1127], ["N", 0.3288, 0.1317, 0.0098], ["O", 0.7787, 0.5416, 0.9196], ["Si", 0.7136, 0.6361, 0.9905], ["Zr", 0.44, 0.8293, 0.1172], ["O", 0.0971, 0.1201, 0.0547], ["O", 0.6919, 0.1571, 0.2719], ["O", 0.5836, 0.6461, 0.9312], ["Zr", 0.3266, 0.2839, 0.8927], ["O", 0.5496, 0.8193, 0.2798], ["O", 0.6968, 0.4324, 0.7464], ["O", 0.5316, 0.2871, 0.9181], ["O", 0.0302, 0.0327, 0.4469], ["O", 0.9795, 0.2779, 0.1598], ["N", 0.9797, 0.8332, 0.0919], ["O", 0.8781, 0.3116, 0.6077], ["O", 0.5816, 0.1384, 0.4974], ["Si", 0.5803, 0.2119, 0.8104], ["Si", 0.9319, 0.3693, 0.2443], ["O", 0.362, 0.5985, 0.9094], ["N", 0.2882, 0.837, 0.2045], ["Zr", 0.6066, 0.6789, 0.3827], ["N", 0.1181, 0.6746, 0.2241], ["Si", 0.2566, 0.2136, 0.6291], ["O", 0.4278, 0.9132, 0.9597], ["Si", 0.5674, 0.8515, 0.7334], ["Si", 0.5167, 0.9449, 0.3282], ["Si", 0.7545, 0.7529, 0.6177], ["Si", 0.2479, 0.6959, 0.1487], ["N", 0.0231, 0.7896, 0.8597], ["O", 0.0194, 0.4722, 0.2247], ["O", 0.641, 0.9804, 0.3851], ["O", 0.3924, 0.6735, 0.1482], ["Si", 0.4952, 0.2267, 0.55], ["O", 0.4891, 0.5032, 0.7642], ["O", 0.6942, 0.6048, 0.1305], ["Si", 0.4777, 0.6188, 0.8375], ["Si", 0.8355, 0.8112, 0.1258], ["O", 0.7162, 0.187, 0.8223]]}, "run_times": ["r²SCAN and HSE06 on the channel's crystal in our DFT code (8 atoms): 8 s on 16 vCPUs (Intel Xeon).", "melt, quench and vibrations of the glass with PET-MAD, 6 runs (115 atoms): 2,120 to 2,953 s each on 4 vCPUs (AMD EPYC).", "r²SCAN relaxation of the glass in our DFT code, 5 runs (115 atoms): 186 to 619 s each on 16 vCPUs (Intel Xeon).", "levels of the glass in our DFT code, once with HSE06 and twice with dielectric-dependent PBE0, 5 runs (115 atoms): 243 to 343 s each on 16 vCPUs (Intel Xeon).", "r²SCAN relaxation of the glass in our DFT code, with no result: 742 s on 16 vCPUs (Intel Xeon).", "melt and quench of the insulator on the channel with PET-MAD, 10 runs (288 atoms): 856 to 1,780 s each on 16 vCPUs (AMD EPYC, Intel Xeon).", "r²SCAN relaxation of the stack in our DFT code, 10 runs (384 atoms): 138 to 563 s each on 16 vCPUs (AMD EPYC, Intel Xeon)."]}